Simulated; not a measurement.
{"formula": "AgCuZrS3", "space_group": "Cmcm", "property": "lattice thermal conductivity", "of": {"temperature_K": 300}, "method": {"name": "harmonic phonons by finite displacements in r²SCAN", "program": "Our DFT code for the forces and phonopy 4.13 for the interpolation, with our own scripts for the force constants and sums", "known_error": "In our tests of r²SCAN, 11 of 136 crystals with a measured structure had an imaginary mode, and in 7 crystals whose lowest mode was at 20i to 73i cm⁻¹, VASP's lay within 9 cm⁻¹ of it."}, "notes": ["Wavevectors q are in the reciprocal axes of the conventional cell. After ≡ comes the shortest equivalent one.", "The remaining notes are on the crystal's structure and ground state.", "r²SCAN puts Cu's and Ag's filled d levels too high, so such a compound's gap is typically 0.6 to 1.1 eV too narrow, and can close."], "values": {"conductivity_W_per_m_K": null}, "structure": {"cell": {"a": 3.667, "b": 12.4, "c": 9.84}, "sites": [["Ag", "4c", 0, 0.2382, 0.25], ["Cu", "4c", 0, 0.5346, 0.25], ["Zr", "4a", 0, 0, 0], ["S", "4c", 0, 0.9161, 0.25], ["S", "8f", 0, 0.3631, 0.5591]], "relaxed_in": "r²SCAN", "starting_structure": "a calculated one from the Open Quantum Materials Database"}, "ground_state": {"method": "r²SCAN", "program": "our DFT code", "energy_above_hull_meV_per_atom": 31, "magnetic_order": "none"}, "notes_on_the_results": {"notes": ["No conductivity was calculated, since the Boltzmann equation needs every phonon to be real.", "There are imaginary modes at 1 of the 6 wavevectors that were calculated. The lowest calculated mode is 26i cm⁻¹ at the zone-boundary point q = (1, 0, 0) ≡ (0, 1, 0). It has 40% of its kinetic energy on S, 33% on Zr, 16% on Cu and 11% on Ag, and moves the atoms mostly along a. So the crystal would distort at 0 K, unless zero-point motion prevents it. Heat can make such a structure stable, which harmonic phonons can't show."]}, "run_times": {"this_property": ["Our DFT code, r²SCAN single point (12 atoms, 320 k-points): 35 s on 4 vCPUs (Intel Xeon).", "Our DFT code, r²SCAN single point, 54 runs: from 13 s (12 atoms, 320 k-points) to 5.1 min (24 atoms, 160 k-points) on 16 vCPUs, summing to 58 min.", "Our DFT code, r²SCAN DFPT permittivity and Born charges with their ground state (12 atoms, 160 k-points, further k-points of its own for the field's response): 1.8 min on 16 vCPUs (Intel Xeon).", "phonopy, phonon spectrum and thermal properties from given force constants (12 atoms): 8 s on 4 vCPUs (Intel Xeon).", "phonopy, phonon density of states from given force constants (12 atoms): 4 s on 4 vCPUs (Intel Xeon).", "Together these used 16 vCPU-hours."]}}